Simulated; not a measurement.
{"formula": "Zr2Ti3Ge4", "space_group": "P2_1/c", "property": "orbital make-up of the electronic states", "method": {"name": "r²SCAN, with Löwdin's projections of the states", "program": "our DFT code", "known_error": "In our tests on 61 crystals, our DFT code and VASP agreed within 0.05 eV on a centre and 1 point on a share nine times in ten, but another choice of orbitals often changes a share by 10 to 60% of itself, and typically moves a centre by 0.1 eV, or by 0.3 for an early metal's d and 0.7 for a metal's p."}, "notes": ["Our DFT code projects the states on free atoms' orbitals, made orthogonal by Löwdin's method, and our own script averages over energy, so counts and shares are approximate.", "A shell's centre is the mean energy of the middle 80% of its filled states, over all its element's atoms, and its marks are the means around their 10% and 90% points. Its count includes its share of the bonds, so a formally empty shell has one too.", "Energies are from the Fermi level, and states are counted down to −17 eV. A shell may have gaps between its marks, so its centre is a mean and needn't be a level. Weight in a distant band can pull a mark far out, and the centre too.", "Densities of states are of both spins, and are converged to about 5%, except beside narrow peaks and in dips. Those at the Fermi level are averaged over about 0.1 eV, so beside a steep edge they take in its tail.", "The rest of the states lies in shells that aren't named, such as most elements' outer s, or in no orbital, as between the atoms. Most metals' empty p shells aren't projected on, so their neighbours' counts and shares take in part of that weight."], "structure": {"cell": {"a": 6.944, "b": 6.932, "c": 6.779, "beta": 109.82}, "sites": [["Zr", "4e", 0.3108, 0.1724, 0.4412], ["Ti", "2a", 0, 0, 0], ["Ti", "4e", 0.2494, 0.6729, 0.2548], ["Ge", "4e", 0.0067, 0.1319, 0.6358], ["Ge", "4e", 0.4189, 0.5386, 0.6505]], "relaxed_in": "r²SCAN", "starting_structure": "a calculated one from the Alexandria database"}, "values": {"filled_shells": {"Zr 4d": {"electrons_per_atom": 3.2, "centre_eV": -2.07, "lower_mark_eV": -6.3, "upper_mark_eV": -0.3}, "Ti 3d": {"electrons_per_atom": 3.0, "centre_eV": -1.58, "lower_mark_eV": -4.9, "upper_mark_eV": -0.2}, "Ge 4s": {"electrons_per_atom": 1.3, "centre_eV": -9.1, "lower_mark_eV": -10.7, "upper_mark_eV": -6.3}, "Ge 4p": {"electrons_per_atom": 3.1, "centre_eV": -3.08, "lower_mark_eV": -5.7, "upper_mark_eV": -1.5}}, "states_at_the_fermi_level_per_eV_per_atom": 0.61, "mean_states_per_eV_per_atom_in_ranges_from_the_fermi_level": {"−1.5 to 0 eV": 0.64, "−0.3 to 0 eV": 0.7, "0 to 0.3 eV": 0.5, "0 to 1.5 eV": 0.48}, "shares_at_the_fermi_level_percent": {"Ti 3d": 62, "Zr 4d": 26, "Ge 4p": 7, "Ge 4s": 1, "the rest": 5}, "states_at_the_fermi_level_per_eV_per_atom_of_its_element": {"Zr 4d": 0.71, "Ti 3d": 1.13, "Ge 4s": 0.007, "Ge 4p": 0.096}}, "ground_state": {"method": "r²SCAN", "program": "our DFT code", "energy_above_hull_meV_per_atom": 0, "magnetic_order": "none"}, "notes_on_the_results": {"notes": ["Within 1.5 eV of the Fermi level the density of states, per eV and atom and averaged over about 0.1 eV, is highest (0.87) at the upper end of that range. Within 1.5 eV of the Fermi level it is lowest (0.19) at +0.55 eV."]}, "run_times": {"this_property": ["Our DFT code, r²SCAN single point with density of states (18 atoms, 180 k-points, 1,100-point k-mesh for the density of states): 95 s on 16 vCPUs (AMD EPYC)."]}}